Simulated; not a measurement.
{"formula": "Sr2CaAlO4F", "space_group": "Fmmm", "property": "Bader charges", "method": {"name": "r²SCAN, with Bader's analysis of the density", "program": "our DFT code", "known_error": "In our tests on over 100 crystals, our DFT code's and VASP's mean charges of an element differed by 0.01 e in the median, and by about 0.3 e at most, in perchlorates, where our DFT code's match a calculation with all the electrons."}, "notes": ["A Bader charge is not an oxidation state: in a salt it's usually smaller, and in an alloy it also counts how the atoms share the space.", "Our own script averages the atoms' charges, and gives any maximum of the density on a bond between two like atoms of a non-metal or metalloid to those atoms.", "The remaining notes are on the crystal's structure and ground state.", "The gap in r²SCAN is typically 20 to 30% too narrow, by our tests."], "structure": {"cell": {"a": 9.25, "b": 9.504, "c": 10.973}, "sites": [["Sr", "8f", 0.25, 0.25, 0.25], ["Sr", "8h", 0, 0.1674, 0], ["Ca", "8g", 0.3316, 0, 0], ["Al", "8i", 0, 0, 0.2496], ["O", "16m", 0, 0.1404, 0.3543], ["O", "16n", 0.1475, 0, 0.1455], ["F", "8e", 0.25, 0.25, 0]], "relaxed_in": "r²SCAN", "starting_structure": "a calculated one from the Materials Project"}, "values": {"mean_charges_e": {"Sr": 1.61, "Ca": 1.59, "Al": 2.53, "O": -1.62, "F": -0.87}, "mean_basin_volumes_Å3": {"Sr": 15.6, "Ca": 11.5, "Al": 3.5, "O": 15.4, "F": 12.5}}, "ground_state": {"method": "r²SCAN", "program": "our DFT code", "energy_above_hull_meV_per_atom": 15, "magnetic_order": "none"}, "run_times": {"this_property": ["Our DFT code, r²SCAN single point with Bader charges (18 atoms, 6×6×6 k-mesh): 22 s on 4 vCPUs (AMD EPYC)."]}}